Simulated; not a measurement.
{"formula": "BaGe4O9", "space_group": "P321", "property": "orbital make-up of the electronic states", "method": {"name": "r²SCAN, with Löwdin's projections of the states", "program": "our DFT code", "known_error": "In our tests on 61 crystals, our DFT code and VASP agreed within 0.05 eV on a centre and 1 point on a share nine times in ten, but another choice of orbitals often changes a share by 10 to 60% of itself, and typically moves a centre by 0.1 eV, or by 0.3 for an early metal's d and 0.7 for a metal's p."}, "notes": ["Our DFT code projects the states on free atoms' orbitals, made orthogonal by Löwdin's method, and our own script averages over energy, so counts and shares are approximate.", "A shell's centre is the mean energy of the middle 80% of its filled states, over all its element's atoms, and its marks are the means around their 10% and 90% points. Its count includes its share of the bonds, so a formally empty shell has one too.", "What a shell has below the lowest energy that is counted, as in the 2s bands of N, O and F, is left out, so its count can be short.", "Energies are from the valence-band top, and states are counted down to −12 eV, or −17 for Ba 5p and Ge 4s. A shell may have gaps between its marks, so its centre is a mean and needn't be a level. Weight in a distant band can pull a mark far out, and the centre too.", "The shares of the highest filled and the lowest empty state are means over any states that are degenerate with them. Those within 0.3 eV can differ, since a flatter band nearby can outweigh that state.", "The empty d shell of Ba is projected on for the shares, and not for the counts.", "The d shell of Ba is wide enough to take in part of the neighbours' states, so its weight in the filled states can be too high.", "These states are calculated without spin–orbit coupling, which would split Ba 5p.", "The remaining notes are on the crystal's structure and ground state.", "The gap in r²SCAN is typically 20 to 30% too narrow, by our tests."], "caution": "Some of these results are doubtful; see the notes after them.", "structure": {"cell": {"a": 11.649, "c": 4.755}, "sites": [["Ba", "3e", 0.332, 0, 0], ["Ge", "1a", 0, 0, 0], ["Ge", "2d", "1/3", "2/3", 0.1011], ["Ge", "3f", 0.821, 0, 0.5], ["Ge", "6g", 0.1498, 0.6625, 0.5916], ["O", "3f", 0.5179, 0, 0.5], ["O", "6g", 0.0636, 0.1519, 0.2352], ["O", "6g", 0.1115, 0.7868, 0.6916], ["O", "6g", 0.182, 0.5885, 0.8753], ["O", "6g", 0.2501, 0.5137, 0.3256]], "relaxed_in": "r²SCAN", "starting_structure": "a calculated one from the Materials Project"}, "values": {"filled_shells": {"Ba 5p": {"electrons_per_atom": 5.9, "centre_eV": -10.01, "lower_mark_eV": -10.1, "upper_mark_eV": -9.2}, "Ge 4s": {"electrons_per_atom": 0.6, "centre_eV": -7.19, "lower_mark_eV": -8.6, "upper_mark_eV": -4.5}, "Ge 4p": {"electrons_per_atom": 1.0, "centre_eV": -4.02, "lower_mark_eV": -6.2, "upper_mark_eV": -2.1}, "O 2p": {"electrons_per_atom": 5.1, "centre_eV": -2.2, "lower_mark_eV": -5.9, "upper_mark_eV": -0.4}}, "shares_within_0.3_eV_of_the_valence_band_top_percent": {"O 2p": 97, "Ba 5d": 1, "Ge 4p": 1, "the rest": 1}, "shares_within_0.3_eV_of_the_conduction_band_bottom_percent": {"Ge 4s": 32, "O 2p": 15, "Ge 4p": 1, "Ba 5d": 1, "the rest": 51}, "shares_of_the_highest_filled_state_percent": {"O 2p": 98, "Ba 5d": 1, "the rest": 1}, "shares_of_the_lowest_empty_state_percent": {"Ge 4s": 31, "O 2p": 12, "Ba 5d": 1, "the rest": 55}}, "ground_state": {"method": "r²SCAN", "program": "our DFT code", "energy_above_hull_meV_per_atom": 0, "magnetic_order": "none"}, "notes_on_the_results": {"notes": ["The highest energy at which Ba 5p holds most of the states is −9.91 eV, and the next band begins 0.95 eV above that.", "The rest of the states lies in shells that aren't named, such as most elements' outer s, or in no orbital, as between the atoms. At the conduction-band bottom it is so large that the named shells are a poor description. Most metals' empty p shells aren't projected on, so their neighbours' counts and shares take in part of that weight.", "The remaining notes are on the crystal's structure and ground state.", "The crystal's relaxation began in space group P3 with 42 atoms in the primitive cell, and ended within 0.03 Å of the higher symmetry of space group P321."]}, "run_times": {"this_property": ["Our DFT code, r²SCAN single point with density of states, 2 runs (42 atoms, 54 k-points, 432-point k-mesh for the density of states): 2.6 to 3.4 min each on 16 vCPUs (AMD EPYC).", "Of these, the runs added for the analysis of the shells (methods run: r²SCAN) used 54 vCPU-minutes.", "Of these, the runs added for the analysis of the band edges (methods run: r²SCAN) used 42 vCPU-minutes.", "A calculation may also rest on runs that weren't added for it."]}}